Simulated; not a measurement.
{"series": "Ions by the loss of H from RhHX2, in the gas", "what_changes": "the ligand X", "about": "These values are gathered from the members' own records, and the series may have further members that aren't given here. A pair of members is compared in the methods that have both. The methods disagree on it if two put it in opposite orders, each by more than any stated margin, and it's otherwise too close to tell if one is within that margin. Signs are counted likewise. A percentage is null where the mean size is within the margin. Agreement between methods doesn't show that they're right.", "quantities": [{"quantity": "the threshold at 0 K of dissociative attachment, with the electron on what is lost, in eV", "methods_and_checks": ["A threshold is the least energy that an electron has to bring for the parts at rest, with no barrier or resonance calculated, and a negative one means that the step gives out energy. Single points in PySCF, in a triple-zeta basis with diffuse functions (quadruple zeta for CCSD(T)), on ωB97X-D3(BJ) structures, with a shared spin–orbit shift and, unless the value is vertical, zero-point energy. A member may never have been made. Each ion has the lowest form that any start reached. Other isomers weren't searched for, and may lie lower. Thresholds of attachment aren't checked against measurements."], "members": [{"member": "e⁻ + RhHF2 → RhF2 + H⁻ (X = F)", "ωB97M-V": 1.23, "PBE0-D3(BJ)": 1.44, "r²SCAN-D4": 1.72, "B2GP-PLYP-D3(BJ)": 1.47, "CCSD(T)": 1.39}, {"member": "e⁻ + RhHCl2 → RhCl2 + H⁻ (X = Cl)", "note": "The methods disagree on the spin of RhHCl2: the singlet is lower in B2GP-PLYP-D3(BJ), by up to 0.03 eV. The relaxed RhHCl2 is taken as the triplet in every method.", "ωB97M-V": 1.48, "PBE0-D3(BJ)": 1.68, "r²SCAN-D4": 1.89, "B2GP-PLYP-D3(BJ)": 1.81, "CCSD(T)": 1.66}, {"member": "e⁻ + RhH(OAc)2 → Rh(OAc)2 + H⁻ (X = OAc, acetato)", "ωB97M-V": 1.73, "PBE0-D3(BJ)": 1.88, "r²SCAN-D4": 2.01, "B2GP-PLYP-D3(BJ)": 2.06}], "agreement": {"margin": 0.05, "all methods": {"on_each_member's_sign": {"agree": 3, "disagree": 0}, "on_each_pair's_order": {"agree": 3, "disagree": 0}}, "PBE0-D3(BJ) against ωB97M-V": {"on_each_member's_sign": {"agree": 3, "disagree": 0}, "on_each_pair's_order": {"agree": 3, "disagree": 0}, "mean_difference": 0.187, "mean_absolute_difference_as_percent_of_the_mean_size": 12.6, "mean_absolute_difference_in_changes_between_members_as_percent_of_their_mean_size": 12.0}, "r²SCAN-D4 against ωB97M-V": {"on_each_member's_sign": {"agree": 3, "disagree": 0}, "on_each_pair's_order": {"agree": 3, "disagree": 0}, "mean_difference": 0.393, "mean_absolute_difference_as_percent_of_the_mean_size": 26.6, "mean_absolute_difference_in_changes_between_members_as_percent_of_their_mean_size": 42.0}, "B2GP-PLYP-D3(BJ) against ωB97M-V": {"on_each_member's_sign": {"agree": 3, "disagree": 0}, "on_each_pair's_order": {"agree": 3, "disagree": 0}, "mean_difference": 0.3, "mean_absolute_difference_as_percent_of_the_mean_size": 20.3, "mean_absolute_difference_in_changes_between_members_as_percent_of_their_mean_size": 18.0}, "CCSD(T) against ωB97M-V": {"on_each_member's_sign": {"agree": 2, "disagree": 0}, "on_each_pair's_order": {"agree": 1, "disagree": 0}, "mean_difference": 0.17, "mean_absolute_difference_as_percent_of_the_mean_size": 12.5, "mean_absolute_difference_in_changes_between_members_as_percent_of_their_mean_size": 8.0}}}, {"quantity": "the threshold at 0 K of dissociative ionisation, in eV", "methods_and_checks": ["A threshold is the least energy that an electron has to bring for the parts at rest, with no barrier or resonance calculated, and a negative one means that the step gives out energy. Single points in PySCF, in a triple-zeta basis with diffuse functions (quadruple zeta for CCSD(T)), on ωB97X-D3(BJ) structures, with a shared spin–orbit shift and, unless the value is vertical, zero-point energy. A member may never have been made. Each ion has the lowest form that any start reached. Other isomers weren't searched for, and may lie lower. The check that follows covers only the members that are marked as within it. On 16 measured thresholds of dissociative ionisation (of halomethanes, three hydrides and three carbonyls), ωB97M-V is off by a mean of 0.25 eV (2.1%), which passes the limit of 3% that was set beforehand, as do its trends."], "members": [{"member": "e⁻ + RhHF2 → RhF2⁺ + H + 2 e⁻ (X = F)", "ωB97M-V": 12.77, "PBE0-D3(BJ)": 12.71, "r²SCAN-D4": 12.9, "B2GP-PLYP-D3(BJ)": 12.74, "CCSD(T)": 12.93}, {"member": "e⁻ + RhHCl2 → RhCl2⁺ + H + 2 e⁻ (X = Cl)", "note": "The methods disagree on the spin of RhHCl2: the singlet is lower in B2GP-PLYP-D3(BJ), by up to 0.03 eV. The relaxed RhHCl2 is taken as the triplet in every method. The methods disagree on the spin of RhCl2⁺: the triplet is lower in ωB97M-V, by up to 0.05 eV. The relaxed RhCl2⁺ is taken as the quintet in every method.", "ωB97M-V": 12.58, "PBE0-D3(BJ)": 12.26, "r²SCAN-D4": 12.24, "B2GP-PLYP-D3(BJ)": 12.23, "CCSD(T)": 12.51}, {"member": "e⁻ + RhH(OAc)2 → Rh(OAc)2⁺ + H + 2 e⁻ (X = OAc, acetato)", "note": "The methods disagree on the spin of Rh(OAc)2⁺: the triplet is lower in PBE0-D3(BJ) and r²SCAN-D4, by up to 0.13 eV. The relaxed Rh(OAc)2⁺ is taken as the singlet in every method.", "ωB97M-V": 11.16, "PBE0-D3(BJ)": 10.99, "r²SCAN-D4": 10.98, "B2GP-PLYP-D3(BJ)": 11.09}], "agreement": {"margin": 0.05, "all methods": {"on_each_member's_sign": {"agree": 3, "disagree": 0}, "on_each_pair's_order": {"agree": 3, "disagree": 0}}, "PBE0-D3(BJ) against ωB97M-V": {"on_each_member's_sign": {"agree": 3, "disagree": 0}, "on_each_pair's_order": {"agree": 3, "disagree": 0}, "mean_difference": -0.183, "mean_absolute_difference_as_percent_of_the_mean_size": 1.5, "mean_absolute_difference_in_changes_between_members_as_percent_of_their_mean_size": 16.1}, "r²SCAN-D4 against ωB97M-V": {"on_each_member's_sign": {"agree": 3, "disagree": 0}, "on_each_pair's_order": {"agree": 3, "disagree": 0}, "mean_difference": -0.13, "mean_absolute_difference_as_percent_of_the_mean_size": 1.8, "mean_absolute_difference_in_changes_between_members_as_percent_of_their_mean_size": 29.2}, "B2GP-PLYP-D3(BJ) against ωB97M-V": {"on_each_member's_sign": {"agree": 3, "disagree": 0}, "on_each_pair's_order": {"agree": 3, "disagree": 0}, "mean_difference": -0.15, "mean_absolute_difference_as_percent_of_the_mean_size": 1.2, "mean_absolute_difference_in_changes_between_members_as_percent_of_their_mean_size": 19.9}, "CCSD(T) against ωB97M-V": {"on_each_member's_sign": {"agree": 2, "disagree": 0}, "on_each_pair's_order": {"agree": 1, "disagree": 0}, "mean_difference": 0.045, "mean_absolute_difference_as_percent_of_the_mean_size": 0.9, "mean_absolute_difference_in_changes_between_members_as_percent_of_their_mean_size": 121.1}}}, {"quantity": "the threshold at 0 K of dissociative attachment, with the electron on what remains, in eV", "methods_and_checks": ["A threshold is the least energy that an electron has to bring for the parts at rest, with no barrier or resonance calculated, and a negative one means that the step gives out energy. Single points in PySCF, in a triple-zeta basis with diffuse functions (quadruple zeta for CCSD(T)), on ωB97X-D3(BJ) structures, with a shared spin–orbit shift and, unless the value is vertical, zero-point energy. A member may never have been made. Each ion has the lowest form that any start reached. Other isomers weren't searched for, and may lie lower. Thresholds of attachment aren't checked against measurements."], "members": [{"member": "e⁻ + RhHF2 → RhF2⁻ + H (X = F)", "ωB97M-V": -0.52, "PBE0-D3(BJ)": -0.4, "r²SCAN-D4": -0.15, "B2GP-PLYP-D3(BJ)": -0.66, "CCSD(T)": -0.55}, {"member": "e⁻ + RhHCl2 → RhCl2⁻ + H (X = Cl)", "note": "The methods disagree on the spin of RhHCl2: the singlet is lower in B2GP-PLYP-D3(BJ), by up to 0.03 eV. The relaxed RhHCl2 is taken as the triplet in every method.", "ωB97M-V": -1.14, "PBE0-D3(BJ)": -0.91, "r²SCAN-D4": -0.62, "B2GP-PLYP-D3(BJ)": -1.14, "CCSD(T)": -1.0}, {"member": "e⁻ + RhH(OAc)2 → Rh(OAc)2⁻ + H (X = OAc, acetato)", "ωB97M-V": 0.8, "PBE0-D3(BJ)": 0.96, "r²SCAN-D4": 1.2, "B2GP-PLYP-D3(BJ)": 0.83}], "agreement": {"margin": 0.05, "all methods": {"on_each_member's_sign": {"agree": 3, "disagree": 0}, "on_each_pair's_order": {"agree": 3, "disagree": 0}}, "PBE0-D3(BJ) against ωB97M-V": {"on_each_member's_sign": {"agree": 3, "disagree": 0}, "on_each_pair's_order": {"agree": 3, "disagree": 0}, "mean_difference": 0.17, "mean_absolute_difference_as_percent_of_the_mean_size": 20.7, "mean_absolute_difference_in_changes_between_members_as_percent_of_their_mean_size": 5.7}, "r²SCAN-D4 against ωB97M-V": {"on_each_member's_sign": {"agree": 3, "disagree": 0}, "on_each_pair's_order": {"agree": 3, "disagree": 0}, "mean_difference": 0.43, "mean_absolute_difference_as_percent_of_the_mean_size": 52.4, "mean_absolute_difference_in_changes_between_members_as_percent_of_their_mean_size": 7.7}, "B2GP-PLYP-D3(BJ) against ωB97M-V": {"on_each_member's_sign": {"agree": 3, "disagree": 0}, "on_each_pair's_order": {"agree": 3, "disagree": 0}, "mean_difference": -0.0367, "mean_absolute_difference_as_percent_of_the_mean_size": 6.9, "mean_absolute_difference_in_changes_between_members_as_percent_of_their_mean_size": 8.8}, "CCSD(T) against ωB97M-V": {"on_each_member's_sign": {"agree": 2, "disagree": 0}, "on_each_pair's_order": {"agree": 1, "disagree": 0}, "mean_difference": 0.055, "mean_absolute_difference_as_percent_of_the_mean_size": 10.2, "mean_absolute_difference_in_changes_between_members_as_percent_of_their_mean_size": 27.4}}}]}